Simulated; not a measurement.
{"formula": "Ta2NbW5", "space_group": "I4/mmm", "property": "relaxed structure and formation energy", "method": {"name": "r²SCAN", "program": "dft", "known_error": "On alloys and other crystals with few anions or none in our tests, it missed measured formation enthalpies by 0.05 eV per atom and volumes by 1.5% on average. Its competing phases and elements may have used any of our builds. Put on one zero, their energies agreed within 0.13 meV per atom in nine of ten, but about one magnetic run in fifty ended in another state."}, "notes": ["A learned potential took the relaxation's first steps, and DFT finished it. No distortion of lower symmetry was looked for, except any that an order of spins or orbitals brings, so the crystal may be unstable against one.", "The values with spin–orbit coupling rest on a further run, with no atom moved. All the others leave it out.", "The hull is built from a list of measured and predicted phases of these elements, in the same method. Most of those were relaxed by a learned potential and then loosely by DFT, which in a few left the potential's cell as it was.", "In our tests the cohesive energies of 22 transition metals missed by 0.4 eV per atom on average, and a compound carries its elements' errors in proportion.", "The states at the Fermi level are averaged over about 0.1 eV.", "A label such as W1 counts that element's sites, in the structure's order.", "The formation energy is relative to bcc Ta, bcc Nb and bcc W.", "Our list of phases has no other structure of this formula, so none was compared."], "values": {"formation_energy_eV_per_atom": -0.09, "energy_above_hull_meV_per_atom": 14, "cohesive_energy_eV_per_atom": 7.86, "band_gap_eV": 0.0, "states_at_fermi_level_per_eV_per_atom": 0.41, "unenhanced_sommerfeld_coefficient_mJ_per_K2_per_mol_of_atoms": 0.96, "density_g_per_cm3": 17.25, "volume_Å3_per_atom": 16.53, "magnetic_order": "none", "formation_energy_with_spin_orbit_eV_per_atom": -0.086, "band_gap_with_spin_orbit_eV": 0.0, "states_at_fermi_level_with_spin_orbit_per_eV_per_atom": 0.4, "dimensions_of_bonding": 3, "is_polar": false, "nearest_neighbours_Å": {"Nb–W": 2.77, "W–W": 2.77, "Ta–W": 2.79}, "neighbours": {"Ta": "9 W (8 at 2.79 and 1 at 3.21 Å), 4 Ta at 3.21 Å and 1 Nb at 3.21 Å", "Nb": "12 W (8 at 2.77 and 4 at 3.21 Å) and 2 Ta at 3.21 Å", "W1": "8 W at 2.77 Å, 4 Nb at 3.21 Å and 2 Ta at 3.21 Å", "W2": "2 Nb at 2.77 Å, 8 W (2 at 2.77 and 6 at 3.17 to 3.25 Å) and 4 Ta at 2.79 Å"}, "lowest_mixture_of_other_formulas": [{"formula": "TaW2", "space_group": "I4/mmm", "share_of_atoms": 0.75, "formation_energy_eV_per_atom": -0.119, "structure_is_from": "OQMD"}, {"formula": "NbW", "space_group": "Fd-3m", "share_of_atoms": 0.25, "formation_energy_eV_per_atom": -0.058, "structure_is_from": "OQMD"}], "energy_above_that_mixture_meV_per_atom": 14}, "structure": {"cell": {"a": 4.538, "c": 12.846}, "sites": [["Ta", "4e", 0, 0, 0.2499], ["Nb", "2a", 0, 0, 0], ["W", "2b", 0, 0, 0.5], ["W", "8g", 0, 0.5, 0.1234]], "relaxed_in": "r²SCAN", "before_relaxation": {"source": "a calculated one from the Alexandria database", "space_group": "I4/mmm", "cell": {"a": 4.568, "c": 12.87}, "sites": [["Ta", "4e", 0, 0, 0.2499], ["Nb", "2a", 0, 0, 0], ["W", "2b", 0, 0, 0.5], ["W", "8g", 0, 0.5, 0.1236]]}}, "notes_on_the_results": {"notes": ["The relaxed crystal is itself among the listed phases, one from Alexandria.", "No lower state came from starting with parallel spins."]}, "run_times": {"relaxation_and_ground_state": ["The learned potential PET-MAD, first guess at the structure, which DFT may not use (8 atoms): 10 s on 4 vCPUs (Intel Xeon).", "r²SCAN single point, 5 runs (8 atoms): from 7 s (243 k-points, light settings) to 15 s (800 k-points) on 4 vCPUs (AMD EPYC), summing to 51 s.", "r²SCAN relaxation (8 atoms, 256 k-points, 6 steps): 12 s on 4 vCPUs (AMD EPYC).", "r²SCAN single point with band energies (8 atoms, 400 k-points, bands at 153 k-points): 25 s on 4 vCPUs (AMD EPYC).", "r²SCAN single point with density of states (8 atoms, 147 k-points, 1,176-point k-mesh for the density of states): 15 s on 4 vCPUs (AMD EPYC).", "r²SCAN+SOC single point with density of states (8 atoms, 147 k-points, 1,176-point k-mesh for the density of states): 14 s on 16 vCPUs (AMD EPYC).", "Together these used 11 vCPU-minutes."]}}